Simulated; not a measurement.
{"series": "Core levels after adsorption of acetone on the bare (100) faces of cubic nitrides and carbides", "what_changes": "the compound", "about": "These values are gathered from the members' own records, and the series may have further members that aren't given here. A pair of members is compared in the methods that have both. The methods disagree on it if two put it in opposite orders, each by more than any stated margin, and it's otherwise too close to tell if one is within that margin. Signs are counted likewise. A percentage is null where the mean size is within the margin. Agreement between methods doesn't show that they're right.", "quantities": [{"quantity": "O 1s binding energy from the Fermi level, in eV", "methods_and_checks": ["Plane-wave PAW DFT in VASP 6.6.1, as the difference of total energies with and without a core hole, corrected on a surface for the hole's periodic images. Each functional takes the same structure, which r²SCAN+rVV10 in our DFT code relaxed, mostly from a learned potential's proposal. Each element's binding energies are tied to one measured line, so the functionals' agreement on their size shows little, and it's their changes between members that test them. The runs have a frozen core, and on our test molecules r²SCAN's 2p shifts of Al, Si, P and S were on average 6 to 7% larger than all-electron PySCF's, by up to 0.6 eV, and some metals' were off by as large a share or more. A small shift whose initial- and final-state parts nearly cancel can be off by a larger one. A member with unlike atoms of an element gives the sort that its note names. Unless the quantity names an element, that atom can be of another element from one member to the next, as the one that binds comes first. Outside metals each face has its own zero, its vacuum level, so a change of binding energy between faces includes that of their potentials, and spectra wouldn't show it as it stands. Members can differ in their site and coverage, and their own records have the known errors."], "members": [{"member": "bare TiN(100)", "note": "1s of O in acetone, bonded to C, and to Ti of the surface; its sort is unchecked against measurements", "r²SCAN": 530.47, "RPBE": 530.44, "PBEsol": 530.56}, {"member": "bare cubic TaN(100), distorted", "note": "1s of O in acetone, bonded to C, and to Ta of the surface; its own record has a doubt; its sort is unchecked against measurements. Here the slab is probably too thin or too distorted, so Ta's lines may be off by 0.8 eV, which can be most of a shift, and others are less sure.", "r²SCAN": 530.66, "RPBE": 530.66, "PBEsol": 530.77}], "agreement": {"margin": 0.1, "all methods": {"on_each_member's_sign": {"agree": 2, "disagree": 0}, "on_each_pair's_order": {"agree": 1, "disagree": 0}}, "RPBE against r²SCAN": {"on_each_member's_sign": {"agree": 2, "disagree": 0}, "on_each_pair's_order": {"agree": 1, "disagree": 0}, "mean_difference": -0.015, "mean_absolute_difference_as_percent_of_the_mean_size": 0.0, "mean_absolute_difference_in_changes_between_members_as_percent_of_their_mean_size": 15.8}, "PBEsol against r²SCAN": {"on_each_member's_sign": {"agree": 2, "disagree": 0}, "on_each_pair's_order": {"agree": 1, "disagree": 0}, "mean_difference": 0.1, "mean_absolute_difference_as_percent_of_the_mean_size": 0.0, "mean_absolute_difference_in_changes_between_members_as_percent_of_their_mean_size": 10.5}}}, {"quantity": "shift from free acetone's O bonded to C, in eV", "methods_and_checks": ["Plane-wave PAW DFT in VASP 6.6.1, as the difference of total energies with and without a core hole, corrected on a surface for the hole's periodic images. Each functional takes the same structure, which r²SCAN+rVV10 in our DFT code relaxed, mostly from a learned potential's proposal. Each element's binding energies are tied to one measured line, so the functionals' agreement on their size shows little, and it's their changes between members that test them. The runs have a frozen core, and on our test molecules r²SCAN's 2p shifts of Al, Si, P and S were on average 6 to 7% larger than all-electron PySCF's, by up to 0.6 eV, and some metals' were off by as large a share or more. A small shift whose initial- and final-state parts nearly cancel can be off by a larger one. A member with unlike atoms of an element gives the sort that its note names. Unless the quantity names an element, that atom can be of another element from one member to the next, as the one that binds comes first. Outside metals each face has its own zero, its vacuum level, so a change of binding energy between faces includes that of their potentials, and spectra wouldn't show it as it stands. Members can differ in their site and coverage, and their own records have the known errors."], "members": [{"member": "bare TiN(100)", "note": "1s of O in acetone, bonded to C, and to Ti of the surface; counted from free acetone's O bonded to C; its sort is unchecked against measurements", "r²SCAN": -4.6, "RPBE": -4.68, "PBEsol": -4.42}, {"member": "bare cubic TaN(100), distorted", "note": "1s of O in acetone, bonded to C, and to Ta of the surface; counted from free acetone's O bonded to C; its own record has a doubt; its sort is unchecked against measurements. Here the slab is probably too thin or too distorted, so Ta's lines may be off by 0.8 eV, which can be most of a shift, and others are less sure.", "r²SCAN": -3.84, "RPBE": -3.91, "PBEsol": -3.63}], "agreement": {"margin": 0.1, "all methods": {"on_each_member's_sign": {"agree": 2, "disagree": 0}, "on_each_pair's_order": {"agree": 1, "disagree": 0}}, "RPBE against r²SCAN": {"on_each_member's_sign": {"agree": 2, "disagree": 0}, "on_each_pair's_order": {"agree": 1, "disagree": 0}, "mean_difference": -0.075, "mean_absolute_difference_as_percent_of_the_mean_size": 1.8, "mean_absolute_difference_in_changes_between_members_as_percent_of_their_mean_size": 1.3}, "PBEsol against r²SCAN": {"on_each_member's_sign": {"agree": 2, "disagree": 0}, "on_each_pair's_order": {"agree": 1, "disagree": 0}, "mean_difference": 0.195, "mean_absolute_difference_as_percent_of_the_mean_size": 4.6, "mean_absolute_difference_in_changes_between_members_as_percent_of_their_mean_size": 3.9}}}, {"quantity": "C 1s binding energy from the Fermi level, in eV", "methods_and_checks": ["Plane-wave PAW DFT in VASP 6.6.1, as the difference of total energies with and without a core hole, corrected on a surface for the hole's periodic images. Each functional takes the same structure, which r²SCAN+rVV10 in our DFT code relaxed, mostly from a learned potential's proposal. Each element's binding energies are tied to one measured line, so the functionals' agreement on their size shows little, and it's their changes between members that test them. The runs have a frozen core, and on our test molecules r²SCAN's 2p shifts of Al, Si, P and S were on average 6 to 7% larger than all-electron PySCF's, by up to 0.6 eV, and some metals' were off by as large a share or more. A small shift whose initial- and final-state parts nearly cancel can be off by a larger one. A member with unlike atoms of an element gives the sort that its note names. Unless the quantity names an element, that atom can be of another element from one member to the next, as the one that binds comes first. Outside metals each face has its own zero, its vacuum level, so a change of binding energy between faces includes that of their potentials, and spectra wouldn't show it as it stands. Members can differ in their site and coverage, and their own records have the known errors."], "members": [{"member": "bare TiN(100)", "note": "1s of C in acetone, bonded to O and 2 C, and to Ti of the surface; its sort is unchecked against measurements", "r²SCAN": 284.73, "RPBE": 284.7, "PBEsol": 284.82}, {"member": "bare cubic TaN(100), distorted", "note": "1s of C in acetone, bonded to O and 2 C, and to Ta of the surface; its own record has a doubt; its sort is unchecked against measurements. Here the slab is probably too thin or too distorted, so Ta's lines may be off by 0.8 eV, which can be most of a shift, and others are less sure.", "r²SCAN": 285.01, "RPBE": 285.01, "PBEsol": 285.11}], "agreement": {"margin": 0.1, "all methods": {"on_each_member's_sign": {"agree": 2, "disagree": 0}, "on_each_pair's_order": {"agree": 1, "disagree": 0}}, "RPBE against r²SCAN": {"on_each_member's_sign": {"agree": 2, "disagree": 0}, "on_each_pair's_order": {"agree": 1, "disagree": 0}, "mean_difference": -0.015, "mean_absolute_difference_as_percent_of_the_mean_size": 0.0, "mean_absolute_difference_in_changes_between_members_as_percent_of_their_mean_size": 10.7}, "PBEsol against r²SCAN": {"on_each_member's_sign": {"agree": 2, "disagree": 0}, "on_each_pair's_order": {"agree": 1, "disagree": 0}, "mean_difference": 0.095, "mean_absolute_difference_as_percent_of_the_mean_size": 0.0, "mean_absolute_difference_in_changes_between_members_as_percent_of_their_mean_size": 3.6}}}, {"quantity": "shift from free acetone's C bonded to O and 2 C, in eV", "methods_and_checks": ["Plane-wave PAW DFT in VASP 6.6.1, as the difference of total energies with and without a core hole, corrected on a surface for the hole's periodic images. Each functional takes the same structure, which r²SCAN+rVV10 in our DFT code relaxed, mostly from a learned potential's proposal. Each element's binding energies are tied to one measured line, so the functionals' agreement on their size shows little, and it's their changes between members that test them. The runs have a frozen core, and on our test molecules r²SCAN's 2p shifts of Al, Si, P and S were on average 6 to 7% larger than all-electron PySCF's, by up to 0.6 eV, and some metals' were off by as large a share or more. A small shift whose initial- and final-state parts nearly cancel can be off by a larger one. A member with unlike atoms of an element gives the sort that its note names. Unless the quantity names an element, that atom can be of another element from one member to the next, as the one that binds comes first. Outside metals each face has its own zero, its vacuum level, so a change of binding energy between faces includes that of their potentials, and spectra wouldn't show it as it stands. Members can differ in their site and coverage, and their own records have the known errors."], "members": [{"member": "bare TiN(100)", "note": "1s of C in acetone, bonded to O and 2 C, and to Ti of the surface; counted from free acetone's C bonded to O and 2 C; its sort is unchecked against measurements", "r²SCAN": -6.27, "RPBE": -6.17, "PBEsol": -5.98}, {"member": "bare cubic TaN(100), distorted", "note": "1s of C in acetone, bonded to O and 2 C, and to Ta of the surface; counted from free acetone's C bonded to O and 2 C; its own record has a doubt; its sort is unchecked against measurements. Here the slab is probably too thin or too distorted, so Ta's lines may be off by 0.8 eV, which can be most of a shift, and others are less sure.", "r²SCAN": -5.41, "RPBE": -5.31, "PBEsol": -5.1}], "agreement": {"margin": 0.1, "all methods": {"on_each_member's_sign": {"agree": 2, "disagree": 0}, "on_each_pair's_order": {"agree": 1, "disagree": 0}}, "RPBE against r²SCAN": {"on_each_member's_sign": {"agree": 2, "disagree": 0}, "on_each_pair's_order": {"agree": 1, "disagree": 0}, "mean_difference": 0.1, "mean_absolute_difference_as_percent_of_the_mean_size": 1.7, "mean_absolute_difference_in_changes_between_members_as_percent_of_their_mean_size": 0.0}, "PBEsol against r²SCAN": {"on_each_member's_sign": {"agree": 2, "disagree": 0}, "on_each_pair's_order": {"agree": 1, "disagree": 0}, "mean_difference": 0.3, "mean_absolute_difference_as_percent_of_the_mean_size": 5.1, "mean_absolute_difference_in_changes_between_members_as_percent_of_their_mean_size": 2.3}}}, {"quantity": "shift from free acetone's C bonded to 3 H and C, in eV", "methods_and_checks": ["Plane-wave PAW DFT in VASP 6.6.1, as the difference of total energies with and without a core hole, corrected on a surface for the hole's periodic images. Each functional takes the same structure, which r²SCAN+rVV10 in our DFT code relaxed, mostly from a learned potential's proposal. Each element's binding energies are tied to one measured line, so the functionals' agreement on their size shows little, and it's their changes between members that test them. The runs have a frozen core, and on our test molecules r²SCAN's 2p shifts of Al, Si, P and S were on average 6 to 7% larger than all-electron PySCF's, by up to 0.6 eV, and some metals' were off by as large a share or more. A small shift whose initial- and final-state parts nearly cancel can be off by a larger one. A member with unlike atoms of an element gives the sort that its note names. Unless the quantity names an element, that atom can be of another element from one member to the next, as the one that binds comes first. Outside metals each face has its own zero, its vacuum level, so a change of binding energy between faces includes that of their potentials, and spectra wouldn't show it as it stands. Members can differ in their site and coverage, and their own records have the known errors."], "members": [{"member": "bare TiN(100)", "note": "1s of C in acetone, bonded to 3 H and C; counted from free acetone's C bonded to 3 H and C; its own record has a doubt; its sort is unchecked against measurements. With a hole in every cell the work function is under 2 eV, so the species probably draws too many electrons.", "r²SCAN": -3.49, "RPBE": -3.54, "PBEsol": -3.41}, {"member": "bare cubic TaN(100), distorted", "note": "1s of C in acetone, bonded to 3 H and C; counted from free acetone's C bonded to 3 H and C; its own record has a doubt; its sort is unchecked against measurements. Here the slab is probably too thin or too distorted, so Ta's lines may be off by 0.8 eV, which can be most of a shift, and others are less sure.", "r²SCAN": -3.08, "RPBE": -3.13, "PBEsol": -3.0}], "agreement": {"margin": 0.1, "all methods": {"on_each_member's_sign": {"agree": 2, "disagree": 0}, "on_each_pair's_order": {"agree": 1, "disagree": 0}}, "RPBE against r²SCAN": {"on_each_member's_sign": {"agree": 2, "disagree": 0}, "on_each_pair's_order": {"agree": 1, "disagree": 0}, "mean_difference": -0.05, "mean_absolute_difference_as_percent_of_the_mean_size": 1.5, "mean_absolute_difference_in_changes_between_members_as_percent_of_their_mean_size": 0.0}, "PBEsol against r²SCAN": {"on_each_member's_sign": {"agree": 2, "disagree": 0}, "on_each_pair's_order": {"agree": 1, "disagree": 0}, "mean_difference": 0.08, "mean_absolute_difference_as_percent_of_the_mean_size": 2.4, "mean_absolute_difference_in_changes_between_members_as_percent_of_their_mean_size": 0.0}}}, {"quantity": "shift from the substrate's own line, of a surface atom that the species has changed, in eV", "methods_and_checks": ["Plane-wave PAW DFT in VASP 6.6.1, as the difference of total energies with and without a core hole, corrected on a surface for the hole's periodic images. Each functional takes the same structure, which r²SCAN+rVV10 in our DFT code relaxed, mostly from a learned potential's proposal. Each element's binding energies are tied to one measured line, so the functionals' agreement on their size shows little, and it's their changes between members that test them. The runs have a frozen core, and on our test molecules r²SCAN's 2p shifts of Al, Si, P and S were on average 6 to 7% larger than all-electron PySCF's, by up to 0.6 eV, and some metals' were off by as large a share or more. A small shift whose initial- and final-state parts nearly cancel can be off by a larger one. A member with unlike atoms of an element gives the sort that its note names. Unless the quantity names an element, that atom can be of another element from one member to the next, as the one that binds comes first. Outside metals each face has its own zero, its vacuum level, so a change of binding energy between faces includes that of their potentials, and spectra wouldn't show it as it stands. Members can differ in their site and coverage, and their own records have the known errors."], "members": [{"member": "bare TiN(100)", "note": "2p3/2 of surface Ti bonded to 5 N, and to O of the species; its sort is unchecked against measurements", "r²SCAN": 0.79, "RPBE": 0.68, "PBEsol": 0.65}, {"member": "bare cubic TaN(100), distorted", "note": "4f7/2 of surface Ta bonded to 5 N, and to O of the species; its own record has a doubt; its sort is unchecked against measurements. Here the slab is probably too thin or too distorted, so Ta's lines may be off by 0.8 eV, which can be most of a shift, and others are less sure.", "r²SCAN": 0.2, "RPBE": 0.11, "PBEsol": 0.09}], "agreement": {"margin": 0.1, "all methods": {"on_each_member's_sign": {"agree": 1, "disagree": 0, "too_close_to_tell": 1}, "on_each_pair's_order": {"agree": 1, "disagree": 0}}, "RPBE against r²SCAN": {"on_each_member's_sign": {"agree": 2, "disagree": 0}, "on_each_pair's_order": {"agree": 1, "disagree": 0}, "mean_difference": -0.1, "mean_absolute_difference_as_percent_of_the_mean_size": 20.2, "mean_absolute_difference_in_changes_between_members_as_percent_of_their_mean_size": 3.4}, "PBEsol against r²SCAN": {"on_each_member's_sign": {"agree": 1, "disagree": 0, "too_close_to_tell": 1}, "on_each_pair's_order": {"agree": 1, "disagree": 0}, "mean_difference": -0.125, "mean_absolute_difference_as_percent_of_the_mean_size": 25.3, "mean_absolute_difference_in_changes_between_members_as_percent_of_their_mean_size": 5.1}}}]}